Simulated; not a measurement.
{"fragment": "SiH2OC(CF3)(CHC(CF3)(O))", "formula": "SiC5H3O2F6", "face": "Cu(111)", "about": "Part of a network of reactions for the thermal atomic layer deposition of Cu on itself. The slab was cut from the crystal at rev-vdW-DF2's lattice (a = 3.608 Å), and is 6.2 Å thick, with its lowest 50% of atoms held. In rev-vdW-DF2's tests of this slab with Cl, CO and an adatom, a finer k-mesh than the energies' moved an energy of adsorption by up to 0.02 eV (1.4%), a wider cell (where the site was the same) by 0.03 eV (2.2%), and more held layers by 0.04 eV (3.0%), where the percentages are of those energies' mean size.", "method": "Plane-wave PAW DFT. rev-vdW-DF2 made the structures and vibrations, from starts that learned potentials proposed, and r²SCAN+rVV10, optB88-vdW and RPBE are single points on those structures. optB88-vdW is close kin to rev-vdW-DF2, so their agreement shows little, and RPBE has no dispersion, so it binds large fragments too weakly. A star marks what is adsorbed. Each fragment is alone in its cell on a clean face, where a film that grows is crowded and rough. Energies are electronic, with no zero-point energy unless they say so. The slab is Cu100, with its lowest 50 atoms held, in a cell of 1.41 nm² by 25 Å, with a dipole correction. Its k-mesh is 2×2 shifted for structures and 3×3 shifted for energies, which are extrapolated from a Gaussian smearing of 0.2 eV. Each energy had a search for lower electronic states. rev-vdW-DF2's also tested for a magnet, and the other methods have spin only where it found one. Free molecules and solids were relaxed in rev-vdW-DF2 too, in cells and meshes of their own, and each method has one cutoff for them and the slab. Atoms count as bonded within 1.22 times the sum of their covalent radii plus 0.1 Å, and hollows of different stacking aren't told apart. Wavenumbers are with the slab held still, so by the reduced mass the stretch of a bond to one of its atoms is too low, by up to about half where that atom is much the lighter.", "search": "The learned potential PET-MAD relaxed 112 starts, which were made by docking it at random sites. It then tried 96 changes to the lowest. Another learned potential relaxed 144 more starts. DFT relaxed 4 of the proposed structures.", "known_errors": ["Against 9 binding energies of H, O and small molecules on Ru, Rh and Ir, derived from measurements, the mean absolute error was 0.33 eV (29% of the mean size) in rev-vdW-DF2, 0.49 (43%) in r²SCAN+rVV10, 0.33 (29%) in optB88-vdW and 0.29 (25%) in RPBE. In rev-vdW-DF2, all of them were too strong. RPBE's error is mostly that of NH₃ and two alkanes, which it binds too weakly or not at all. In rev-vdW-DF2, 7 differences between them of over 0.2 eV (0.61 on average) were 25% off, and 100% had the right sign. So rev-vdW-DF2 missed our pass mark (0.2 eV and 25%, with differences under 50% off and 85% right in sign). Trends between faces are barely tested. No measured case had a halogen, a precursor or a large ligand, or was on Mo or a compound.", "A random 75 early fragments were searched again, about three times as hard and from another seed. In rev-vdW-DF2 that found a state over 0.1 eV lower (3% of a mean formation energy) in 6 of them, by at most 0.8 eV. The larger ones among them had had about 50 to 65 starts on PET-MAD, where later ones have 112."], "first_starts_that_became_something_else_on_PET-MAD": {"SiOC(CF3)(CHC(CF3)(O))* + 2 H*": 2, "cyclo[C(CF3)CHC(CF3)OSiHO]* + H*": 2, "cyclo[C(CF3)(CHC(CF3)(O))OSiH2]*": 2, "SiHOC(CF3)(CHC(CF3)(O))* + H*": 1, "others": 2}, "formation_energy_eV": {"reaction": "2 H2O(g) + 5 CH4(g) + SiH4(g) + 6 HF(g) → SiH2OC(CF3)(CHC(CF3)(O))* + 15.5 H2(g)", "rev-vdW-DF2": 8.55, "r²SCAN+rVV10": 8.84, "optB88-vdW": 8.18, "RPBE": 11.66, "range": "3.48 eV, 37% of their mean size (0.66 eV without RPBE)", "signs": "agree"}, "in_rev-vdW-DF2": {"bonded": "O to 1 Cu; Si to 3 Cu; H to 1 Cu", "bonds_to_the_slab_Å": {"O1–Cu(s)": [2.1], "Si7–Cu(s)": [2.29, 2.41, 2.85], "H9–Cu(s)": [1.79]}, "own_bonds_Å": {"O1–C2": 1.25, "C2–C3": 1.43, "C3–C5": 1.37, "C5–O6": 1.31, "O6–Si7": 1.74, "Si7–H8": 1.49, "Si7–H9": 1.58, "C5–C10": 1.53, "C10–F11": 1.34, "C10–F12": 1.35, "C10–F13": 1.36, "C2–C14": 1.55, "C14–F15": 1.36, "C14–F16": 1.35, "C14–F17": 1.34}, "bader_charge_e": -0.29, "bader_charges_e": {"O1": -1.11, "C2": 0.91, "C3": -0.0, "C5": 0.69, "O6": -1.33, "Si7": 1.93, "C10": 1.76, "F11": -0.62, "F12": -0.61, "F13": -0.63, "C14": 1.74, "F15": -0.63, "F16": -0.62, "F17": -0.64}, "work_function_eV": {"clean": 5.04, "with_it": 4.86}, "d_band_centre_of_the_bonded_atoms_when_clean_eV": -2.45, "largest_move_of_a_slab_atom_Å": 0.11, "wavenumbers_cm-1": "20 24 29 32 46 47 61 84 98 133 146 176 196 230 241 255 287 302 321 402 408 424 482 498 501 544 597 636 671 688 710 720 766 787 819 930 1003 1047 1060 1069 1121 1129 1151 1208 1252 1408 1503 1586 1671 2136 3133", "poses_and_their_eV_above_it_on_the_structures_mesh": [["O to 1 Cu; Si to 3 Cu; H to 1 Cu", 0.0], ["O to 2 Cu; C to 1 Cu; Si to 3 Cu; H to 1 Cu", 0.09], ["O to 1 Cu; C to 1 Cu (×2); Si to 2 Cu; H to 1 Cu", 0.15]], "structure_Å": "O1 0.00 0.00 2.21; C2 -0.75 -0.38 3.13; C3 -1.78 0.38 3.77; H4 -2.40 -0.13 4.50; C5 -2.02 1.71 3.54; O6 -1.29 2.46 2.76; Si7 -1.39 4.02 1.98; H8 -1.79 4.96 3.07; H9 0.17 4.25 1.89; C10 -3.17 2.41 4.27; F11 -3.96 1.54 4.94; F12 -2.69 3.31 5.16; F13 -3.94 3.08 3.38; C14 -0.60 -1.84 3.63; F15 -1.63 -2.60 3.18; F16 -0.61 -1.90 4.99; F17 0.55 -2.39 3.21; Cu(s) 0.04 -0.22 0.11; Cu(s) -2.54 4.19 0.01; Cu(s) -1.26 1.99 -0.02; Cu(s) 0.10 4.21 0.10"}, "doubts": ["Some of these results are doubtful; see the notes after them."], "notes_on_the_results": {"doubts": ["In DFT 1 of its 4 starts didn't stay whole, and the lowest of those became cyclo[C(CF3)CHC(CF3)OSiHO]* + H*, so this minimum may be a high and short-lived one, whose energy is no guide to how strongly the face binds it."]}, "run_times": ["a search for a fragment's poses with the learned potential PET-MAD (117 atoms): 927 s on 16 vCPUs (AMD EPYC).", "relaxations with a learned potential, and not DFT (117 atoms): 41 s on one shared H100.", "rev-vdW-DF2 relaxation of a slab, 5 runs (100 to 117 atoms): 52 to 3,624 s each on 16 vCPUs (AMD EPYC, Intel Xeon).", "rev-vdW-DF2 single point on a slab, with a search for lower electronic states, 3 runs (100 to 117 atoms): 39 to 2,162 s each on 16 vCPUs (AMD EPYC, Intel Xeon).", "r²SCAN+rVV10 single point on a slab, with a search for lower electronic states, 2 runs (100 to 117 atoms): 264 to 1,348 s each on 16 vCPUs (AMD EPYC, Intel Xeon).", "optB88-vdW single point on a slab, with a search for lower electronic states, 2 runs (100 to 117 atoms): 105 to 194 s each on 16 vCPUs (AMD EPYC, Intel Xeon).", "RPBE single point on a slab, with a search for lower electronic states, 2 runs (100 to 117 atoms): 91 to 118 s each on 16 vCPUs (AMD EPYC, Intel Xeon).", "a run of the DFT code that needed more memory (117 atoms): 911 s on 16 vCPUs (Intel Xeon).", "rev-vdW-DF2 single point on a slab, with a search for lower electronic states (117 atoms): 563 s on 32 vCPUs (AMD EPYC).", "rev-vdW-DF2 force constants of an adsorbate by finite differences in the DFT code, 3 runs (117 atoms): 1,075 to 1,489 s each on 16 vCPUs (AMD EPYC)."]}